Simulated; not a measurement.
{"formula": "Sr2Pd3AgAl4", "space_group": "P-4m2", "property": "Bader charges", "method": {"name": "r²SCAN, with Bader's analysis of the density", "program": "our DFT code", "known_error": "In our tests on over 100 crystals, our DFT code's and VASP's mean charges of an element differed by 0.01 e in the median, and by about 0.3 e at most, in perchlorates, where our DFT code's match a calculation with all the electrons."}, "notes": ["Sites are numbered by element in the order of the structure's list, and are given only where an element's atoms differ by 0.05 e or more.", "A Bader charge is not an oxidation state: in a salt it's usually smaller, and in an alloy it also counts how the atoms share the space.", "Our own script averages the atoms' charges, and gives any maximum of the density on a bond between two like atoms of a non-metal or metalloid to those atoms.", "Electrons between the atoms, as in an electride, count as an atom's unless the density has a maximum there."], "structure": {"cell": {"a": 4.503, "c": 10.114}, "sites": [["Sr", "2g", 0, 0.5, 0.247], ["Pd", "1a", 0, 0, 0], ["Pd", "2g", 0, 0.5, 0.6239], ["Ag", "1b", 0.5, 0.5, 0], ["Al", "1c", 0.5, 0.5, 0.5], ["Al", "1d", 0, 0, 0.5], ["Al", "2g", 0, 0.5, 0.8754]], "relaxed_in": "r²SCAN", "starting_structure": "a calculated one from the Alexandria database"}, "values": {"mean_charges_e": {"Sr": 1.39, "Pd": -2.21, "Ag": -1.3, "Al": 1.29}, "charges_of_unlike_sites_e": {"Pd1": -1.67, "Pd2": -2.48, "Al1": 1.32, "Al2": 1.31, "Al3": 1.26}, "mean_basin_volumes_Å3": {"Sr": 18.6, "Pd": 31.6, "Ag": 26.1, "Al": 11.8}}, "ground_state": {"method": "r²SCAN", "program": "our DFT code", "energy_above_hull_meV_per_atom": 62, "magnetic_order": "none"}, "run_times": {"this_property": ["Our DFT code, r²SCAN single point with Bader charges (10 atoms, 432 k-points): 35 s on 4 vCPUs (AMD EPYC)."]}}